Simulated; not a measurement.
{"formula": "Nb6NiPd", "space_group": "I4/mmm", "property": "magnetic ground state among collinear orders", "method": {"name": "r²SCAN", "program": "dft", "known_error": "On metals of V to Ni other than oxides and halides in our tests, it told rightly whether a magnet has a net moment or is an antiferromagnet in 82 of 96, made strong magnets' net moments 14% too large on average, and gave moments to 13 of 22 that have no magnetic order. Its competing phases and elements may have used any of our builds. Put on one zero, their energies agreed within 0.13 meV per atom in nine of ten, but about one magnetic run in fifty ended in another state."}, "notes": ["The moments are spins alone, and a site's is that within a sphere whose radius is about 0.4 of its atom's shortest bond.", "Plain r²SCAN's moments in the antiferromagnetic metals that we tested were about right where the measured ones are large, but 1 to 2 μB too high where those are about 2 μB or less. Plain r²SCAN also gives moments, small or large, to many metals that have no magnetic order."], "caution": "Some of these results are doubtful; see the notes after them.", "structure": {"cell": {"a": 4.667, "c": 12.312}, "sites": [["Nb", "4e", 0, 0, 0.2477], ["Nb", "8g", 0, 0.5, 0.124], ["Ni", "2a", 0, 0, 0], ["Pd", "2b", 0, 0, 0.5]], "relaxed_in": "r²SCAN", "starting_structure": "a calculated one from the Alexandria database"}, "values": {"magnetic_order": "antiferromagnetic", "kind_of_order_is_decided_in_this_method": false, "net_moment_μB_per_formula_unit": 0.0, "site_moments_μB": {"Ni": [0.11, -0.11]}}, "ground_state": {"method": "r²SCAN", "program": "dft", "energy_above_hull_meV_per_atom": 109}, "notes_on_the_results": {"notes": ["The magnetic order is undecided, since the lowest states are too close to rank with confidence. The values are for one of them. Spins are parallel out to 6.60 Å, and opposed in all of the Ni–Ni pairs at 6.98 Å and in none at 9.33 Å. The spins form alternating (001) layers, 6.2 Å apart. Only some starts reach its moments, and DFT often gives such a metal moments that the real one lacks, so this one's may not be real.", "This is the lowest state found from six collinear starts. With the full k-points, and relaxed only where that promised a gain, this state lies 0.4 meV per Ni below the state without moments. Relaxing this order promised next to no gain, so its structure is the one to which the parallel start relaxed."]}}